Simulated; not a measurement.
{"formula": "Cs2TcF6", "space_group": "P-3m1", "property": "electric field gradients and quadrupole couplings", "method": {"name": "r²SCAN", "program": "dft", "known_error": "In our tests on 74 crystals, none a known magnet or with a U, 83 quadrupole couplings lay typically 10% from the measured ones, but small ones can be far off, and in four salts with nearly degenerate d orbitals Fe's Mössbauer splittings were mostly 1.6 to 3 times too large."}, "notes": ["The gradients are for atoms at rest. Vzz is the tensor's principal value of largest size. A coupling is the size of eQVzz/h, for the isotope's tabulated quadrupole moment Q (Stone, IAEA, INDC(NDS)-0833, 2021).", "The gradients are those of the magnetic state, whose order, uneven filling of the orbitals or slight distortion can give a site a gradient or an asymmetry that the structure's symmetry forbids. Where it makes a site's atoms differ, the largest is given. An NQR line leaves out the hyperfine field of that order, which would split it.", "The remaining notes are on the crystal's structure and ground state.", "r²SCAN can choose the wrong magnetic order, or give one to a crystal that really has none."], "caution": "The crystal's structure or ground state is in some doubt; see the notes after the results.", "structure": {"cell": {"a": 6.264, "c": 4.984}, "sites": [["Cs", "2d", "1/3", "2/3", 0.2972], ["Tc", "1a", 0, 0, 0], ["F", "6i", 0.1496, 0.8504, 0.7842]], "relaxed_in": "r²SCAN", "starting_structure": "a measured one from the Crystallography Open Database"}, "values": {"sites": {"Cs": {"Vzz_1e21_V_per_m2": 1.09, "asymmetry": 0.0, "Vzz_axis": "along c", "isotope": "133Cs", "quadrupole_coupling_size_MHz": 0.09, "highest_NQR_line_MHz": 0.019}, "Tc": {"Vzz_1e21_V_per_m2": 1.65, "asymmetry": 0.0, "isotope": "99Tc", "quadrupole_coupling_size_MHz": 5.16, "highest_NQR_line_MHz": 0.86}, "F": {"Vzz_1e21_V_per_m2": 10.5, "asymmetry": 0.06}}}, "ground_state": {"method": "r²SCAN", "program": "dft", "energy_above_hull_meV_per_atom": 0, "magnetic_order": "antiferromagnetic"}, "notes_on_the_results": {"notes": ["The remaining notes are on the crystal's structure and ground state.", "An estimate puts this formula's other structure higher. It rests on a stored DFT result in the DFT code's r²SCAN.", "Without a U, the gap in r²SCAN of a compound with moments on an open d shell can be several times too narrow."]}, "run_times": {"this_property": ["r²SCAN single point with electric field gradients (18 atoms, 144 k-points, spin-polarised): 23 s on 16 vCPUs (AMD EPYC)."]}}